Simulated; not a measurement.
{"formula": "HfZrO4", "space_group": "P2_1", "property": "a dopant's or impurity's charge states, levels and formation energy", "of": {"defect": "Ce on Hf's site"}, "series": ["Guests on Hf's site in HfZrO4 (P2_1)", "Ce on Hf's site in different crystals"], "results": {"r²SCAN": {"method": {"name": "r²SCAN supercell at one k-point, searched from several starting structures in PBEsol, corrected for its size, and set against HSE06's band edges, with the energies of the states that are stable or nearly so from a larger supercell of 192 atoms", "program": "VASP 6.6.1 for the supercells and the alignment of the band edges, and our DFT code for the host's permittivities, gap in HSE06 and competing phases, with our own scripts for the search, the relaxations and the size correction", "known_error": "Levels of a 4f shell weren't checked against measurement. In r²SCAN, Eu's lay 1.1 and 2.9 eV nearer the valence band, in two crystals, than an empirical model of spectra puts them. Formation energies were checked only for 8 interstitial 3d metals in Si, and were 0.43 eV (16%) from measured ones on average, and mostly too low.", "formation_energies": "They are VASP's, all lowered by 0.18 eV, which is our DFT code's difference from it on single points at a charge of 0, each with its own elements. That is because VASP's PAW files here are lighter."}, "values": {"host_band_gap_in_HSE06_eV": 5.71, "stable_charges": null, "transition_levels": [{"charges": "0/-1", "above_valence_band_eV": 3.7, "below_conduction_band_eV": 2.0}, {"charges": "-1/-2", "above_valence_band_eV": null, "below_conduction_band_eV": null}, {"charges": "-2/-3", "above_valence_band_eV": null, "below_conduction_band_eV": null}], "formation_energy_with_fermi_level_at_valence_band_top_eV": {"0": 0.65, "-1": 4.35, "-2": null, "-3": 15.06}, "formation_energy_with_fermi_level_in_mid_gap_eV": 0.65, "growth_for_these_energies": {"favours_the_defect": "most", "chemical_potentials_from_elements_at_0_K_eV": {"Ce": -8.97, "Hf": -9.21}, "in_equilibrium_with": ["the phases into which the crystal would decompose, in its place", "solid CeO₂ from the Materials Project", "solid HfO₂ from the Materials Project"]}, "unpaired_electrons": {"0": 0, "-1": 1, "-2": 0, "-3": 1}}, "bader_charges": {"method": "Bader's partition of r²SCAN's density in our DFT code, on VASP's structures and spins, in units of e. They are usually much smaller than formal charges.", "by_the_cell's_charge": {"+2": {"guest": 2.42, "atom_that_it_replaces": 2.74, "nearest_neighbours": [{"element": "O", "count": 7, "mean_charge": -1.22, "in_the_perfect_crystal": -1.36}]}, "0": {"guest": 2.41, "atom_that_it_replaces": 2.74, "nearest_neighbours": [{"element": "O", "count": 7, "mean_charge": -1.31, "in_the_perfect_crystal": -1.36}]}, "−1": {"guest": 2.13, "atom_that_it_replaces": 2.74, "nearest_neighbours": [{"element": "O", "count": 7, "mean_charge": -1.34, "in_the_perfect_crystal": -1.36}]}, "−3": {"guest": 2.02, "atom_that_it_replaces": 2.74, "nearest_neighbours": [{"element": "O", "count": 7, "mean_charge": -1.35, "in_the_perfect_crystal": -1.36}]}}}, "second_code": {"method": "Our DFT code repeated the stable states in r²SCAN as single points on VASP's structures and spins, with its own PAW files and its own energies of the elements. It then searched each for a lower electronic state, with the spin free and the atoms held. The structures, the band edges, any change in a larger supercell and any hydrogen-like estimate are taken from the first calculation, so those aren't checked. For a localised carrier only the closed shell at its structure was repeated, since its energy is taken from that.", "levels_above_valence_band": {"(0/−1)": {"VASP_eV": 3.7, "dft_eV": 3.73, "difference_as_percent_of_the_gap": 0.5}}, "formation_energy_from_the_elements_in_mid_gap": {"VASP_eV": 1.07, "dft_eV": 0.89, "difference_as_percent": -16.9}, "search_by_charge": {"+2": "It found no state more than 0.05 eV lower.", "0": "It found no state more than 0.05 eV lower.", "−1": "It found no state more than 0.05 eV lower.", "−3": "It found no state more than 0.05 eV lower."}}, "g0w0": {"method": "Our DFT code ran G₀W₀ from r²SCAN, without spin–orbit coupling, on the host's own cell, with a k-mesh of 3×3×3, and on the defect's closed shells, with the supercell's 96 sites and one k-point. A closed shell's quasiparticle gives the level with the atoms held, and our own code corrects that for the cell's size, taking its charge as a point. VASP's energy of the relaxation that follows is added where an electron leaves, and subtracted where one arrives. A level that takes several electrons at once is the mean of its steps. These levels weren't converged in the cell's size or checked against measurements, and a d or f level can depend strongly on the functional from which G₀W₀ starts.", "host's_gap_eV": 6.01, "levels": {"(0/−1)": {"r²SCAN's_level_as_percent_of_HSE06's_gap": 65, "G₀W₀'s_level_above_its_valence_band_eV": 3.5, "as_percent_of_its_gap": 58, "steps": [{"from_charge": 0, "to_charge": -1, "G₀W₀'s_level_with_the_atoms_held_eV": 4.28, "r²SCAN's_relaxation_energy_eV": 0.75, "change_in_a_larger_supercell_eV": -0.03}]}}}}, "HSE06": {"method": {"name": "HSE06 supercell at one k-point, with the atoms relaxed from where r²SCAN left them after a search in PBEsol, and also from where the other hybrid did, and corrected for its size, with r²SCAN's changes of energy in a larger supercell of 192 atoms", "program": "Our DFT code, after the semilocal runs in VASP 6.6.1, with our own scripts for the search, the relaxations and the size correction", "known_error": "Levels of a 4f shell weren't checked against measurement. In r²SCAN, Eu's lay 1.1 and 2.9 eV nearer the valence band, in two crystals, than an empirical model of spectra puts them."}, "values": {"host_band_gap_eV": 5.74, "stable_charges": null, "transition_levels": [{"charges": "0/-1", "above_valence_band_eV": 3.47, "below_conduction_band_eV": 2.26}, {"charges": "-1/-3", "above_valence_band_eV": null, "below_conduction_band_eV": null}], "capture_of_a_carrier": {"charge_before": -1, "captures": "hole", "zero_phonon_line_eV": 3.47, "relaxation_energy_eV": 0.99, "mean_phonon_energy_meV": 75, "huang_rhys_factor": 13.3, "classical_barrier_to_nonradiative_capture_eV": 1.55, "emission_peak_if_radiative_eV": 2.48, "emission_width_at_300_K_eV": 0.68}}}, "DD-RSH-CAM": {"method": {"name": "DD-RSH-CAM supercell at one k-point, with the atoms relaxed from where r²SCAN left them after a search in PBEsol, and also from where the other hybrid did, and corrected for its size, with r²SCAN's changes of energy in a larger supercell of 192 atoms", "program": "Our DFT code, after the semilocal runs in VASP 6.6.1, with our own scripts for the search, the relaxations and the size correction", "known_error": "Levels of a 4f shell weren't checked against measurement. In r²SCAN, Eu's lay 1.1 and 2.9 eV nearer the valence band, in two crystals, than an empirical model of spectra puts them."}, "values": {"host_band_gap_eV": 6.72, "stable_charges": null, "transition_levels": [{"charges": "+1/0", "above_valence_band_eV": null, "below_conduction_band_eV": null}, {"charges": "0/-1", "above_valence_band_eV": 4.21, "below_conduction_band_eV": 2.51}, {"charges": "-1/-3", "above_valence_band_eV": null, "below_conduction_band_eV": null}], "capture_of_a_carrier": {"charge_before": -1, "captures": "hole", "zero_phonon_line_eV": 4.21, "relaxation_energy_eV": 1.13, "mean_phonon_energy_meV": 76, "huang_rhys_factor": 14.8, "classical_barrier_to_nonradiative_capture_eV": 2.12, "emission_peak_if_radiative_eV": 3.09, "emission_width_at_300_K_eV": 0.73}}}}, "formation_energy_from_the_elements_in_mid_gap": {"about": "The guest comes from its element at 0 K, and any atom that it replaces returns to its own, so no compound limits their chemical potentials. The Fermi level is in the middle of HSE06's gap, and each method has its own lowest charge there. The elements have r²SCAN's structures and magnetic orders in each method, but for weak moments and moves worth under 0.05 eV, and any change that r²SCAN found in a larger supercell is added in each. Unless it's noted otherwise, the r²SCAN and rev-vdW-DF2 values are VASP's, shifted by our DFT code's difference from it on single points in r²SCAN. The HSE06 value comes from the same code and supercells as its levels, with no dispersion forces. The rev-vdW-DF2 value comes from single points in VASP on r²SCAN's structures and spins, at each charge within 0.5 eV of the lowest in r²SCAN. HSE06's and rev-vdW-DF2's formation energies haven't been checked against measurements.", "r²SCAN": {"program": "VASP, shifted towards our DFT code", "charge": 0, "energy_eV": 0.89}, "HSE06": {"no_value": "It isn't settled in this method."}, "rev-vdW-DF2": {"program": "VASP, shifted towards our DFT code", "charge": 0, "energy_eV": 0.87}, "agreement": {"on_the_sign": "they agree", "spread_eV": 0.02, "spread_as_percent_of_the_mean_size": 2}}, "explaining_quantities": {"about": "These are for the first supercell, and the charges that came out stable, except those whose energy is only an estimate. Each functional relaxes from the last one's structure, and stops once it's predicted to gain under 8 meV more (16 in r²SCAN, after its first step), so distances may be a few hundredths of an Å off its own minimum, or still the last one's. One k-point can split bonds that should be equal, by as much as 6% for a soft centre in a narrow gap, and so a splitting of that size doesn't show a real distortion. A guest's move off its site may be false too. Orbitals are Kohn–Sham ones at the supercell's one k-point, which misses the band edges, and count from that functional's own valence-band top with no correction for the cell's charge, so they aren't transition levels. The nearest atoms needn't all be bonded.", "host_band_edges_on_r²SCAN's_structure_with_the_mean_potentials_aligned": {"r²SCAN": {"valence_band_top_eV": 0.0, "conduction_band_bottom_eV": 4.57}, "HSE06": {"valence_band_top_eV": -0.73, "conduction_band_bottom_eV": 4.98}}, "host_static_permittivity_in_r²SCAN_principal_values": [20.5, 24.6, 25.8], "r²SCAN": {"moments_and_shares": "within VASP's atomic spheres", "nearest_atoms_of_the_replaced_atom_Å": {"O": [2.03, 2.11, 2.13, 2.13, 2.14, 2.23, 2.25]}, "by_charge": {"+2": {"is_settled": false, "no_atom_moved_in_this_functional": true, "nearest_atoms_Å": {"O": [2.12, 2.23, 2.23, 2.3, 2.36, 2.39, 2.48]}, "guest_off_its_site_Å": 0.12, "largest_move_of_a_host_atom_Å": 0.57, "the_cell's_moment_μB": 0, "highest_filled_orbital": {"eV": -0.08, "percent_on_the_guest": 0}, "lowest_empty_orbital": {"eV": 2.05, "percent_on_the_guest": 92}}, "+1": {"is_settled": false, "nearest_atoms_Å": {"O": [2.11, 2.21, 2.25, 2.34, 2.34, 2.37, 2.37]}, "guest_off_its_site_Å": 0.1, "largest_move_of_a_host_atom_Å": 0.21, "percent_of_the_trapped_carrier_on_the_guest": 4}, "0": {"is_settled": false, "no_atom_moved_in_this_functional": true, "nearest_atoms_Å": {"O": [2.12, 2.21, 2.26, 2.26, 2.34, 2.35, 2.38]}, "guest_off_its_site_Å": 0.1, "largest_move_of_a_host_atom_Å": 0.19, "the_cell's_moment_μB": 0, "highest_filled_orbital": {"eV": -0.09, "percent_on_the_guest": 1}, "lowest_empty_orbital": {"eV": 2.32, "percent_on_the_guest": 98}}, "-1": {"is_settled": false, "nearest_atoms_Å": {"O": [2.21, 2.29, 2.34, 2.37, 2.42, 2.43, 2.43]}, "guest_off_its_site_Å": 0.12, "largest_move_of_a_host_atom_Å": 0.29, "the_cell's_moment_μB": 1, "moment_on_the_guest_μB": 0.92, "highest_filled_orbital": {"eV": 4.02, "percent_on_the_guest": 96}, "lowest_empty_orbital": {"eV": 4.61, "percent_on_the_guest": 5}}, "-3": {"is_settled": false, "nearest_atoms_Å": {"O": [2.23, 2.3, 2.33, 2.33, 2.48, 2.51, 2.51]}, "guest_off_its_site_Å": 0.26, "largest_move_of_a_host_atom_Å": 0.73, "the_cell's_moment_μB": 1, "moment_on_the_guest_μB": 0.92, "highest_filled_orbital": {"eV": 4.13, "percent_on_the_guest": 94}, "lowest_empty_orbital": {"eV": 4.59, "percent_on_the_guest": 4}}}}, "HSE06": {"moments_and_shares": "Hirshfeld's and Voronoi's, in our DFT code", "nearest_atoms_of_the_replaced_atom_Å": {"O": [2.04, 2.12, 2.14, 2.14, 2.14, 2.23, 2.26]}, "by_charge": {"+2": {"is_settled": false, "nearest_atoms_Å": {"O": [2.11, 2.21, 2.22, 2.28, 2.36, 2.4, 2.51]}, "guest_off_its_site_Å": 0.11, "largest_move_of_a_host_atom_Å": 0.58, "the_cell's_moment_μB": 0, "highest_filled_orbital": {"eV": -0.09, "percent_on_the_guest": 0}, "lowest_empty_orbital": {"eV": 3.84, "percent_on_the_guest": 87}}, "0": {"is_settled": false, "nearest_atoms_Å": {"O": [2.11, 2.2, 2.24, 2.25, 2.31, 2.34, 2.37]}, "guest_off_its_site_Å": 0.1, "largest_move_of_a_host_atom_Å": 0.16, "the_cell's_moment_μB": 0, "highest_filled_orbital": {"eV": -0.1, "percent_on_the_guest": 0}, "lowest_empty_orbital": {"eV": 4.18, "percent_on_the_guest": 94}}, "-1": {"is_settled": false, "nearest_atoms_Å": {"O": [2.2, 2.28, 2.35, 2.35, 2.4, 2.43, 2.43]}, "guest_off_its_site_Å": 0.12, "largest_move_of_a_host_atom_Å": 0.28, "the_cell's_moment_μB": 1, "moment_on_the_guest_μB": 0.98, "highest_filled_orbital": {"eV": 3.31, "percent_on_the_guest": 94}, "lowest_empty_orbital": {"eV": 5.8, "percent_on_the_guest": 0}}, "-3": {"is_settled": false, "nearest_atoms_Å": {"O": [2.24, 2.3, 2.31, 2.33, 2.47, 2.49, 2.52]}, "guest_off_its_site_Å": 0.25, "largest_move_of_a_host_atom_Å": 0.76, "the_cell's_moment_μB": 1, "moment_on_the_guest_μB": 0.99, "highest_filled_orbital": {"eV": 4.31, "percent_on_the_guest": 6}, "lowest_empty_orbital": {"eV": 5.78, "percent_on_the_guest": 1}}}}, "DD-RSH-CAM": {"moments_and_shares": "Hirshfeld's and Voronoi's, in our DFT code", "nearest_atoms_of_the_replaced_atom_Å": {"O": [2.04, 2.11, 2.12, 2.12, 2.15, 2.24, 2.3]}, "by_charge": {"+2": {"is_settled": false, "nearest_atoms_Å": {"O": [2.11, 2.2, 2.22, 2.26, 2.38, 2.4, 2.5]}, "guest_off_its_site_Å": 0.09, "largest_move_of_a_host_atom_Å": 0.56, "the_cell's_moment_μB": 0, "highest_filled_orbital": {"eV": -0.09, "percent_on_the_guest": 0}, "lowest_empty_orbital": {"eV": 5.8, "percent_on_the_guest": 58}}, "+1": {"is_settled": false, "nearest_atoms_Å": {"O": [2.1, 2.19, 2.21, 2.29, 2.34, 2.36, 2.37]}, "guest_off_its_site_Å": 0.08, "largest_move_of_a_host_atom_Å": 0.19, "the_cell's_moment_μB": 1, "moment_on_the_guest_μB": 0.0, "highest_filled_orbital": {"eV": -0.11, "percent_on_the_guest": 0}, "lowest_empty_orbital": {"eV": 3.17, "percent_on_the_guest": 1}}, "0": {"is_settled": false, "nearest_atoms_Å": {"O": [2.11, 2.2, 2.23, 2.27, 2.29, 2.35, 2.38]}, "guest_off_its_site_Å": 0.1, "largest_move_of_a_host_atom_Å": 0.15, "the_cell's_moment_μB": 0, "highest_filled_orbital": {"eV": -0.11, "percent_on_the_guest": 0}, "lowest_empty_orbital": {"eV": 6.37, "percent_on_the_guest": 84}}, "-1": {"is_settled": false, "nearest_atoms_Å": {"O": [2.2, 2.28, 2.35, 2.37, 2.4, 2.44, 2.45]}, "guest_off_its_site_Å": 0.13, "largest_move_of_a_host_atom_Å": 0.29, "the_cell's_moment_μB": 1, "moment_on_the_guest_μB": 0.99, "highest_filled_orbital": {"eV": 2.29, "percent_on_the_guest": 95}, "lowest_empty_orbital": {"eV": 6.79, "percent_on_the_guest": 0}}, "-3": {"is_settled": false, "nearest_atoms_Å": {"O": [2.25, 2.3, 2.31, 2.35, 2.48, 2.5, 2.54]}, "guest_off_its_site_Å": 0.25, "largest_move_of_a_host_atom_Å": 0.75, "the_cell's_moment_μB": 1, "moment_on_the_guest_μB": 0.99, "highest_filled_orbital": {"eV": 4.68, "percent_on_the_guest": 6}, "lowest_empty_orbital": {"eV": 6.77, "percent_on_the_guest": 0}}}}}, "structure": {"host": {"relaxed_in": "r²SCAN", "relaxed_by": "our DFT code", "cell": {"a": 5.051, "b": 5.078, "c": 5.266, "beta": 90.03}, "sites": [["Hf", "2a", 0.2324, 0, 0.032], ["Zr", "2a", 0.234, 0.501, 0.4687], ["O", "2a", 0.0368, 0.2497, 0.7328], ["O", "2a", 0.0386, 0.7501, 0.7708], ["O", "2a", 0.428, 0.1385, 0.3663], ["O", "2a", 0.4337, 0.6431, 0.1328]], "starting_structure": "an ordered model of a disordered alloy, made by putting other elements into a structure from the Materials Project or the Crystallography Open Database and relaxing it with the learned potential PET-OMat"}, "defect_in_r²SCAN": {"supercell_vectors_Å": [[-0.005, 0.0, 10.532], [10.099, 0.0, 5.265], [-0.002, 10.155, 5.266]], "the_16_nearest_atoms_from_the_guest_by_charge_Å": {"+2, not settled": [["O", 1.71, 0.92, -0.85], ["O", 0.99, 0.83, 1.81], ["O", 1.0, -1.87, 0.67], ["O", -1.46, 1.38, 1.12], ["O", -1.42, -1.28, 1.38], ["O", -1.08, 1.39, -1.62], ["O", -1.54, -1.32, -1.42], ["O", 1.45, -1.57, -1.89], ["Zr", 0.01, -2.49, 2.44], ["Zr", -0.04, 2.65, 2.35], ["Hf", -2.39, 2.63, -0.3], ["O", 1.0, 3.38, 0.58], ["Zr", -2.4, 0.12, 2.69], ["Hf", 2.66, -2.45, -0.33], ["O", -3.44, 0.87, -0.9], ["Zr", -2.42, 0.26, -2.74]], "+1, not settled": [["O", 1.73, 0.87, -0.86], ["O", -1.15, -1.29, -1.38], ["O", 1.01, -1.9, 0.67], ["O", -1.45, -1.27, 1.32], ["O", -1.49, 1.37, 1.17], ["O", 0.98, 0.8, 2.0], ["O", -1.12, 1.35, -1.59], ["O", 1.57, -1.69, -1.96], ["Zr", -0.05, -2.53, 2.39], ["O", 0.96, 3.3, 0.59], ["Hf", -2.45, -2.53, -0.28], ["Zr", -0.07, 2.63, 2.38], ["Hf", -2.41, 2.59, -0.29], ["Zr", -2.48, 0.05, -2.59], ["O", -3.44, 0.78, -0.81], ["Zr", -2.43, 0.06, 2.69]], "0, not settled": [["O", 1.74, 0.86, -0.85], ["O", -1.14, -1.29, -1.39], ["O", 0.96, 0.8, 1.87], ["O", 0.99, -1.92, 0.66], ["O", -1.5, 1.36, 1.16], ["O", -1.46, -1.28, 1.32], ["O", -1.14, 1.36, -1.59], ["O", 1.59, -1.71, -1.96], ["Zr", -0.06, -2.53, 2.39], ["O", 0.96, 3.32, 0.59], ["Zr", -0.07, 2.61, 2.37], ["Hf", -2.45, -2.53, -0.28], ["Hf", -2.41, 2.58, -0.29], ["Zr", -2.45, 0.04, -2.61], ["O", -3.44, 0.77, -0.81], ["Zr", -2.42, 0.06, 2.69]], "-1, not settled": [["O", 1.82, 0.9, -0.87], ["O", -1.2, -1.34, -1.43], ["O", 0.99, 0.84, 1.95], ["O", 0.99, -2.03, 0.7], ["O", -1.56, 1.39, 1.22], ["O", -1.52, -1.33, 1.36], ["O", -1.2, 1.38, -1.61], ["O", 1.58, -1.71, -1.94], ["Zr", -0.08, -2.54, 2.4], ["O", 0.97, 3.33, 0.61], ["Zr", -0.08, 2.6, 2.39], ["Hf", -2.42, 2.56, -0.27], ["Hf", -2.46, -2.54, -0.26], ["Zr", -2.46, 0.02, -2.6], ["O", 0.9, 0.73, -3.41], ["Zr", -2.42, 0.05, 2.7]], "-3, not settled": [["O", 1.31, 1.39, -1.14], ["O", -1.32, -1.28, -1.37], ["O", 0.85, 0.89, 1.98], ["O", 0.84, -2.04, 0.76], ["O", -1.62, -1.29, 1.37], ["O", -1.38, 1.39, -1.57], ["O", -1.67, 1.4, 1.25], ["O", 1.43, -1.76, -1.94], ["Zr", 2.49, 0.03, -2.36], ["Hf", 2.54, -2.38, -0.24], ["Zr", -0.21, -2.5, 2.44], ["O", 0.74, 0.69, -3.42], ["Hf", -2.56, -2.48, -0.2], ["Zr", -0.21, 2.63, 2.44], ["O", 0.86, 3.43, 0.7], ["Hf", -2.56, 2.56, -0.21]]}}}, "notes": {"on all the methods": ["Charges from +2 to −4 were calculated, in a supercell of 96 atoms whose images lie 10.5 Å apart. There, at one mean-value k-point, away from Γ, VASP relaxed 100 defect structures with PBEsol, and then, with r²SCAN, the best at each charge that the defect held. A relaxation stops, often at its first step in the second functional, once it is predicted to gain under 4 meV more in the first or 8 meV in the second (16 after its first step), and that gain is counted. One that runs out of steps may have up to 50 meV left. The size correction (after Kumagai and Oba) uses a static permittivity of 20 to 26 by axis. Of the structures in PBEsol, 32 began from random distortions, at charges of +2, 0, −1 and −3, and 22 of these came to no usable end. Where PBEsol left other forms near the best there, the lowest few were relaxed in r²SCAN too. That stage, with its finds carried to nearby charges, lowered the first supercell's own state by 0.15 eV at +2.", "An electron that might trap itself beside it wasn't sought.", "This Ce has no valence electron left to give once the defect's charge is 0, so at +2 the further holes are on the host's atoms.", "Only the nearest neighbours are listed, so longer bonds may be left out.", "Every value leaves out spin–orbit coupling, which in r²SCAN narrows the host's gap by 0.03 eV (1%).", "The host was relaxed with its symmetry kept. On a coarser k-mesh that both codes took, VASP's gap with the supercell's PAW files differs from our DFT code's in HSE06 by −0.027 eV (−0.5%), and in DD-RSH-CAM by −0.045 eV (−0.7%). The conduction-band bottom is set by our DFT code's gap, so depths below it from VASP's cells would change by as much against VASP's own.", "DD-RSH-CAM's share of exact exchange comes from the electronic permittivity in r²SCAN, and wasn't made self-consistent. Fitted to the screening in the random-phase approximation on r²SCAN's bands, its inverse range is 1.51 Å⁻¹.", "The search can still miss a lower structure. In 91 settled defects of a random sample, twelve further random starting structures at each charge that they held lowered the least energy at some Fermi level by over 0.1 eV in 11, in r²SCAN's first supercell. The median of those falls was 0.4 eV (17% of the gap), and the largest 1.9 eV. Counting unstable charges too, 27 of 424 states fell by over 0.1 eV. This record's values include no such further random structures.", "At a charge of +2, the stage with random starts replaced the search's earlier state, for a gain of under 0.5 eV. That earlier state didn't go on to any larger supercell or hybrid, where it could be the lower. ", "To scale any error here, 0.1 eV is 1.8% of this crystal's gap in HSE06. The tests and other runs of ours that the methods' notes cite mostly used earlier builds of the programs."], "on r²SCAN": ["At a charge of −2, HSE06's search found another spin lower, by up to 0.97 eV. That may not have been run or counted in r²SCAN, so its energy there may be too high, and a level wrong or missing.", "Aligned by the mean electrostatic potential, HSE06's valence-band top lies 0.73 eV below r²SCAN's, and its conduction-band bottom 0.41 eV above r²SCAN's, whose gap is 4.57 eV with the supercell's settings. Unless it is said below, a deep level stays put while those edges move, so its depth changes by that edge's shift.", "With r²SCAN, VASP also relaxed the states that are stable or nearly so in a larger supercell, of 192 atoms whose images lie 14.3 Å apart, and corrected them likewise. That changed their energies by +0.09 eV at +2, +0.01 eV at +1 with the hole trapped, −0.01 eV at 0, −0.04 eV at −1, −0.14 eV at −2 and −0.06 eV at −3. The results include those changes, while the structures and the relaxation that follows a capture are the first cell's. Any other charge takes the change of the nearest one that was repeated without a trapped carrier. Counting from the valence-band top, the first cell alone gave (+2/+1) unsettled at 0.15 eV; (+1/0) at 0.63 eV; (0/−1) at 3.73 eV; (−1/−3) at 5.36 eV. Not all of that is settled.", "At a charge of 0, it has 7 O at 2.12 to 2.38 Å, where Hf had 7 O at 2.03 to 2.25 Å. At a charge of −1, with one unpaired electron and 93% of the atoms' spin on one Ce, it has 7 O at 2.21 to 2.43 Å, where Hf had 7 O at 2.03 to 2.25 Å. At a charge of +2, it has 7 O at 2.12 to 2.48 Å, where Hf had 7 O at 2.03 to 2.25 Å, and two O have formed a bond of 1.52 Å. At a charge of −3, with one unpaired electron and 91% of the atoms' spin on one Ce, it has 7 O at 2.23 to 2.51 Å, where Hf had 7 O at 2.03 to 2.25 Å, and lies 0.3 Å off the site, and one O atom has moved 0.7 Å off its site. At a charge of +1 the defect has the localised hole. 65% of its orbital is on one O, with 10% on another O nearby. The first O's 2 bonds to Hf, of 2.03 to 2.13 Å, lengthen by 0.10 Å, and its bond to Zr, of 2.17 Å, lengthens by 0.12 Å.", "These energies put the crystal 19 meV per atom above its competing phases of other formulas, which is within the functional's error, so it is taken as level with them, which narrows the chemical potentials' range or fixes them.", "At a charge of −1 the defect can capture a hole from the valence-band top, which frees 3.70 eV. Of that relaxation, 0.30 eV is the correction for the cell's size, mostly for the ions' polarisation beyond it. The motion and its forces are only those within the cell. By the forces that set off that motion, the phonons' mean energy is 74 meV, and so the Huang–Rhys factor is 12. That makes the band 0.60 eV wide at half its height in the cold, and 0.63 eV at 300 K. The two states' parabolas cross 2.3 eV up, which is the classical barrier to capture without light. Any error in HSE06's gap passes into these energies. Stiff modes rule the phonons' mean energy, so the Huang–Rhys factor is a lower bound. This isn't the light of a transition within Ce's own d or f shells, which wasn't calculated. The hole is taken from its band's edge, though by this method it first traps itself in this crystal, by 0.58 eV, which would lower the zero-phonon line by as much. In our tests of an earlier version of this method in GaN, emission peaks were 0.15 to 0.9 eV too low, or 4 to 26% of its gap.", "Where Ce has a partly filled d or f shell, its levels are less sure, since r²SCAN misplaces such a shell. Spin–orbit coupling is left out, though it is strong in the f shell of Ce.", "The closed shell at a charge of −2 came out unstable beside a stable open one, from whose structure it may not have been started. So a lower form or spin of it may have been missed, and its energy and levels aren't settled. At a charge of +2, some of the holes are in a bond between the host's own O atoms. In r²SCAN the lowest such bond that we found in the perfect crystal, calculated likewise, has its own level (+2/0) 0.51 eV above the valence-band top. The defect's state in r²SCAN lies 0.33 eV higher than it would with such holes in such bonds far away, so they are taken as the host's, and that method counts no charge from +2 up. A hole traps itself beside it by 0.61 eV, and in the perfect crystal by 0.58 eV, so the defect hardly binds it, and the energy and levels at a charge of +1 aren't counted. Whether a charge more positive than 0 is stable isn't known, since that turns on an energy that this method can't give.", "These numbers aren't settled, and are only for information. The charges that came out stable are +2, +1, 0, −1 and −3. With the Fermi level at the valence-band top, the formation energy came out at −0.04 eV at a charge of +2, 0.04 eV at +1 and 10.16 eV at −2. A localised carrier's energy is from an orbital of the distorted cell without it, and moves with its band edge from r²SCAN to HSE06. Counted from the valence-band top, the runs put the level (+2/+1) at 0.07 eV, the level (+1/0) at 0.61 eV and the level (−1/−3) at 5.35 eV.", "O₂ is taken as no richer than at 1000 K and 1 bar, and all else is at 0 K. With the Fermi level less than 1.35 eV below the conduction-band bottom its energy is below zero, so it would form until it had pushed the Fermi level back.", "Its structure at a charge of −2 isn't described here, and may differ by bonds that are broken or made. HSE06 often makes so wide a gap too narrow, by a few tenths of an eV or, in the widest, by over 2 eV, so levels may lie further from one edge or both than is given, and one just inside the true gap may be missed. The edges' error also passes into the formation energies of charged states, and of those with a shallow or localised carrier.", "The chemical potentials rest on energies at 0 K in r²SCAN, by our DFT code, of the elements, the host and any competing phases, each relaxed within its symmetry and searched for lower magnetic states in small cells. Those phases were picked from lists of known and predicted crystals by earlier calculations and learned potentials' estimates, so one may have been missed. Unmeasured cells that seem to be only the host with a little of the guest weren't counted.", "The formation energy depends only on the difference between the two chemical potentials, and other pairs may give the same."], "on HSE06": ["Our DFT code then relaxed the perfect cell and seven of the defect's structures in HSE06, on the same lattice. The perfect cell's atoms moved by up to 0.02 Å, which gained 0.13 eV, and the defect's structures were given the same moves beforehand. The valence-band top and the gap of 5.74 eV are HSE06's by our DFT code for the crystal's own cell, whose atoms were relaxed likewise, but on a k-mesh and with its symmetry kept. That widened the gap by 0.03 eV.", "The study in r²SCAN has these doubts. The closed shell at a charge of −2 came out unstable beside a stable open one, from whose structure it may not have been started. So a lower form or spin of it may have been missed, and its energy and levels aren't settled. At a charge of +2, some of the holes are in a bond between the host's own O atoms. In r²SCAN the lowest such bond that we found in the perfect crystal, calculated likewise, has its own level (+2/0) 0.51 eV above the valence-band top. The defect's state in r²SCAN lies 0.33 eV higher than it would with such holes in such bonds far away, so they are taken as the host's, and that method counts no charge from +2 up. A hole traps itself beside it by 0.61 eV, and in the perfect crystal by 0.58 eV, so the defect hardly binds it, and the energy and levels at a charge of +1 aren't counted. Whether a charge more positive than 0 is stable isn't known, since that turns on an energy that this method can't give. The hybrid started only from its structures and what those became in the other hybrid, so a level beside a charge of +1 and −2 isn't settled here either.", "At a charge of +2, some of the holes are in a bond between the host's own O atoms. In HSE06 the lowest such bond that we found in the perfect crystal, calculated likewise, has its own level (+2/0) 0.65 eV above the valence-band top. The defect's state in HSE06 lies 0.38 eV higher than it would with such holes in such bonds far away, so they are taken as the host's, and that method counts no charge from +2 up. Whether a charge more positive than 0 is stable isn't known.", "At each structure's end our DFT code searched for a lower electronic state, with the net spin free. The atoms were held in that search, so it can miss a state that is lower only once they have moved. At a charge of −2 the state that counts is that search's, with two unpaired electrons, and lies 0.97 eV below the state with no net spin from which the search began, which is part of its gain on relaxing.", "At a charge of −2 the defect was also relaxed from the structure and spin that it has in DD-RSH-CAM, which gave no clearly lower state that it holds tightly.", "With r²SCAN, VASP also relaxed the states that are stable or nearly so in a larger supercell, of 192 atoms whose images lie 14.3 Å apart, and corrected them likewise. That changed their energies by +0.09 eV at +2, +0.01 eV at +1, −0.01 eV at 0, −0.04 eV at −1, −0.14 eV at −2 and −0.06 eV at −3. HSE06 wasn't run in that cell, and its energies at those charges are given the same changes. Any other charge takes the change of the nearest one that was repeated without a trapped carrier. Where its own hole is spread and not trapped, that state takes the change of the one without it.", "As the Fermi level rises through the gap, the defect's charge seems to go from +2 to 0, then −1, then −3. (+2/0) isn't settled, and came out 0.46 eV above the valence-band top and 5.28 eV below the conduction-band bottom. It takes more than one electron at once, but there the charge +1 lies 0.03 eV higher, so near that a negative U isn't shown. (0/−1) lies 3.47 eV above the valence-band top and 2.26 eV below the conduction-band bottom. (−1/−3) isn't settled, and came out 5.47 eV above the valence-band top and 0.26 eV below the conduction-band bottom. It takes more than one electron at once, but there the charge −2 lies 0.05 eV higher, so near that a negative U isn't shown.", "Counting from the valence-band top, the study from r²SCAN's energies, in HSE06's gap of 5.71 eV on r²SCAN's structure, has (+2/+1) unsettled at 0.08 eV; (+1/0) at 0.61 eV; (0/−1) at 3.70 eV; (−1/−3) at 5.35 eV. That study's energy at a charge of +1 isn't plain r²SCAN's, whose self-interaction tends to spread a carrier. The trapped hole's energy is taken from its orbital, as calculated in the same structure without that carrier. Not all of that study's levels are settled.", "At a charge of 0, it has 7 O at 2.11 to 2.37 Å, where Hf had 7 O at 2.04 to 2.26 Å. At a charge of −1, with one unpaired electron and 98% of the atoms' spin on one Ce, it has 7 O at 2.20 to 2.43 Å, where Hf had 7 O at 2.04 to 2.26 Å. At a charge of +2, it has 7 O at 2.11 to 2.51 Å, where Hf had 7 O at 2.04 to 2.26 Å, and two O have formed a bond of 1.46 Å. At a charge of −3, with one unpaired electron and 96% of the atoms' spin on one Ce, it has 7 O at 2.24 to 2.52 Å, where Hf had 7 O at 2.04 to 2.26 Å, and one O atom has moved 0.8 Å off its site.", "The defect's own relaxation in HSE06 gained 0.08 eV at +2, 0.04 eV at +1, 0.03 eV at 0, 0.02 eV at −1, 1.30 eV at −2 and 0.05 eV at −3. With self-interaction taken out, the study in r²SCAN traps a hole 0.61 eV from the valence-band top, at a charge of +1. Methods can differ by half an eV or more on such a carrier, even on one structure.", "At a charge of −1 the defect can capture a hole from the valence-band top, which frees 3.47 eV. The atoms then move, by 1.3 amu^½ Å in mass-weighted distance, and give 0.99 eV to phonons, so the emission peaks at 2.48 eV. Of that relaxation, 0.32 eV is the correction for the cell's size, mostly for the ions' polarisation beyond it. The motion and its forces are only those within the cell. By the forces that set off that motion, the phonons' mean energy is 75 meV, and so the Huang–Rhys factor is 13. That makes the band 0.64 eV wide at half its height in the cold, and 0.68 eV at 300 K. The two states' parabolas cross 1.5 eV up, which is the classical barrier to capture without light. Any error in HSE06's gap passes into these energies. Stiff modes rule the phonons' mean energy, so the Huang–Rhys factor is a lower bound. This isn't the light of a transition within Ce's own d or f shells, which wasn't calculated. This hybrid's light, as it's calculated here, wasn't checked against measurement.", "Where Ce has a partly filled d or f shell, its levels are less sure, since its starting structures and spins come from semilocal functionals, and a hybrid too can misplace such a shell. Spin–orbit coupling is left out, though it is strong in the f shell of Ce. That near the conduction-band bottom, and at so high a charge, (−1/−3) may not lie in the gap at all, given the error of the correction for the cell's size.", "HSE06 often makes so wide a gap too narrow, by a few tenths of an eV or, in the widest, by over 2 eV, so levels may lie further from one edge or both than is given, and one just inside the true gap may be missed."], "on DD-RSH-CAM": ["Our DFT code then relaxed the perfect cell and seven of the defect's structures in DD-RSH-CAM, on the same lattice. The perfect cell's atoms moved by up to 0.06 Å, which gained 0.25 eV, and the defect's structures were given the same moves beforehand. The valence-band top and the gap of 6.72 eV are DD-RSH-CAM's by our DFT code for the crystal's own cell, whose atoms were relaxed likewise, but on a k-mesh and with its symmetry kept. That widened the gap by 0.06 eV. DD-RSH-CAM's share of exact exchange falls from 100% at short range to 20% at long range, which is the inverse of the crystal's electronic permittivity, and is half way between at 0.3 Å. Where a band edge is made of d levels whose shell isn't full, DD-RSH-CAM's gap can be far too wide: by 1 to 3 eV in the monoxides from MnO to NiO (Liu et al., 2020, J. Phys.: Condens. Matter 32, 015502). In our tests it is 0.7 eV too wide in TiO₂, whose shell is empty, and in LiCoO₂, whose cobalt has no moment, it is 6.5 eV where HSE06 gives 4.2.", "The study in r²SCAN has these doubts. The closed shell at a charge of −2 came out unstable beside a stable open one, from whose structure it may not have been started. So a lower form or spin of it may have been missed, and its energy and levels aren't settled. At a charge of +2, some of the holes are in a bond between the host's own O atoms. In r²SCAN the lowest such bond that we found in the perfect crystal, calculated likewise, has its own level (+2/0) 0.51 eV above the valence-band top. The defect's state in r²SCAN lies 0.33 eV higher than it would with such holes in such bonds far away, so they are taken as the host's, and that method counts no charge from +2 up. A hole traps itself beside it by 0.61 eV, and in the perfect crystal by 0.58 eV, so the defect hardly binds it, and the energy and levels at a charge of +1 aren't counted. Whether a charge more positive than 0 is stable isn't known, since that turns on an energy that this method can't give. The hybrid started only from its structures and what those became in the other hybrid, so a level beside a charge of +1 and −2 isn't settled here either.", "At a charge of +2, some of the holes are in a bond between the host's own O atoms. In DD-RSH-CAM the lowest such bond that we found in the perfect crystal, calculated likewise, has its own level (+2/0) 1.34 eV above the valence-band top. The defect's state in DD-RSH-CAM lies 0.43 eV higher than it would with such holes in such bonds far away, so they are taken as the host's, and that method counts no charge from +2 up. Whether a charge more positive than +1 is stable isn't known.", "At each structure's end our DFT code searched for a lower electronic state, with the net spin free. The atoms were held in that search, so it can miss a state that is lower only once they have moved. At a charge of −2 the state that counts is that search's, with opposed moments and no net spin, and lies 1.39 eV below the state with no net spin from which the search began, which is part of its gain on relaxing.", "At a charge of −2 the defect was also relaxed from the structure and spin that it has in HSE06, which gave no clearly lower state that it holds tightly.", "With r²SCAN, VASP also relaxed the states that are stable or nearly so in a larger supercell, of 192 atoms whose images lie 14.3 Å apart, and corrected them likewise. That changed their energies by +0.09 eV at +2, +0.01 eV at +1, −0.01 eV at 0, −0.04 eV at −1, −0.14 eV at −2 and −0.06 eV at −3. DD-RSH-CAM wasn't run in that cell, and its energies at those charges are given the same changes. Any other charge takes the change of the nearest one that was repeated without a trapped carrier. Where its own hole is spread and not trapped, that state takes the change of the one without it.", "As the Fermi level rises through the gap, the defect's charge seems to go from +2 to +1, then 0, then −1, then −3. (+2/+1) isn't settled, and came out 1.03 eV above the valence-band top and 5.69 eV below the conduction-band bottom. (+1/0) isn't settled, and came out 1.23 eV above the valence-band top and 5.49 eV below the conduction-band bottom. (0/−1) lies 4.21 eV above the valence-band top and 2.51 eV below the conduction-band bottom. (−1/−3) isn't settled, and came out 6.13 eV above the valence-band top and 0.59 eV below the conduction-band bottom. It takes more than one electron at once, but there the charge −2 lies 0.05 eV higher, so near that a negative U isn't shown.", "Counting from the valence-band top, the study from r²SCAN's energies, in HSE06's gap of 5.7 eV, has (+2/+1) unsettled at 0.08 eV; (+1/0) at 0.61 eV; (0/−1) at 3.70 eV; (−1/−3) at 5.35 eV. That puts (+1/0) 5.10 eV, (0/−1) 2.00 eV and (−1/−3) 0.35 eV below HSE06's conduction-band bottom. That study's energy at a charge of +1 isn't plain r²SCAN's, whose self-interaction tends to spread a carrier. The trapped hole's energy is taken from its orbital, as calculated in the same structure without that carrier. Not all of that study's levels are settled.", "At a charge of 0, it has 7 O at 2.11 to 2.38 Å, where Hf had 7 O at 2.04 to 2.30 Å. At a charge of +1, with one unpaired electron and 80% of the atoms' spin on one O, it has 7 O at 2.10 to 2.37 Å, where Hf had 7 O at 2.04 to 2.30 Å. At a charge of −1, with one unpaired electron and 98% of the atoms' spin on one Ce, it has 7 O at 2.20 to 2.45 Å, where Hf had 7 O at 2.04 to 2.30 Å. At a charge of +2, it has 7 O at 2.11 to 2.50 Å, where Hf had 7 O at 2.04 to 2.30 Å, and two O have formed a bond of 1.46 Å. At a charge of −3, with one unpaired electron and 97% of the atoms' spin on one Ce, it has 7 O at 2.25 to 2.54 Å, where Hf had 7 O at 2.04 to 2.30 Å, and one O atom has moved 0.7 Å off its site.", "The defect's own relaxation in DD-RSH-CAM gained 0.13 eV at +2, 0.09 eV at +1, 0.04 eV at 0, 0.03 eV at −1, 2.11 eV at −2 and 0.07 eV at −3. With self-interaction taken out, the study in r²SCAN traps a hole 0.61 eV from the valence-band top, at a charge of +1. Methods can differ by half an eV or more on such a carrier, even on one structure.", "At a charge of −1 the defect can capture a hole from the valence-band top, which frees 4.21 eV. The atoms then move, by 1.5 amu^½ Å in mass-weighted distance, and give 1.13 eV to phonons, so the emission peaks at 3.09 eV. Of that relaxation, 0.33 eV is the correction for the cell's size, mostly for the ions' polarisation beyond it. The motion and its forces are only those within the cell. By the forces that set off that motion, the phonons' mean energy is 76 meV, and so the Huang–Rhys factor is 15. That makes the band 0.69 eV wide at half its height in the cold, and 0.73 eV at 300 K. The two states' parabolas cross 2.1 eV up, which is the classical barrier to capture without light. Any error in DD-RSH-CAM's gap passes into these energies. Stiff modes rule the phonons' mean energy, so the Huang–Rhys factor is a lower bound. This isn't the light of a transition within Ce's own d or f shells, which wasn't calculated. This hybrid's light, as it's calculated here, wasn't checked against measurement.", "Where Ce has a partly filled d or f shell, its levels are less sure, since its starting structures and spins come from semilocal functionals, and a hybrid too can misplace such a shell. Spin–orbit coupling is left out, though it is strong in the f shell of Ce.", "The search can miss holes that are trapped on separate anions, and the hybrid was given a further start for them only where its notes say so, on one choice of atoms. So a state with several holes may lie lower than any here, by some tenths of an eV or more, which would move or add levels on the valence band's side."]}, "run_times": ["HSE06 single point, with a search for lower states, in our DFT code, 2 runs (96 atoms): 503 to 774 s each on 8 vCPUs (AMD EPYC, Intel Xeon).", "HSE06 relaxation, with a search for lower states, in our DFT code, 8 runs (96 atoms): 505 to 9,502 s each on 8 vCPUs (AMD EPYC, Intel Xeon).", "HSE06 band edges of the host in our DFT code (12 atoms): 17 s on 16 vCPUs (AMD EPYC).", "HSE06 relaxation of the host's own cell in our DFT code (12 atoms): 60 s on 8 vCPUs (Intel Xeon).", "HSE06 band edges of the host in our DFT code (12 atoms): 54 s on 8 vCPUs (Intel Xeon).", "DD-RSH-CAM single point, with a search for lower states, in our DFT code, 2 runs (96 atoms): 1,252 to 1,901 s each on 8 vCPUs (AMD EPYC, Intel Xeon).", "DD-RSH-CAM relaxation, with a search for lower states, in our DFT code, 8 runs (96 atoms): 1,147 to 13,588 s each on 8 vCPUs (AMD EPYC, Intel Xeon).", "DD-RSH-CAM band edges of the host in our DFT code (12 atoms): 31 s on 16 vCPUs (AMD EPYC).", "DD-RSH-CAM relaxation of the host's own cell in our DFT code (12 atoms): 119 s on 8 vCPUs (AMD EPYC).", "DD-RSH-CAM band edges of the host in our DFT code (12 atoms): 67 s on 8 vCPUs (AMD EPYC).", "HSE06 single point of a reference in our DFT code, 2 runs (1 to 2 atoms): 25 to 61 s each on 8 vCPUs (AMD EPYC).", "r²SCAN single point, with a search for lower states, in our DFT code, 6 runs (96 atoms): 56 to 229 s each on 8 vCPUs (AMD EPYC, Intel Xeon).", "r²SCAN single point of a reference in our DFT code, 2 runs (1 to 2 atoms): 3 to 7 s each on 8 vCPUs (AMD EPYC).", "G₀W₀ of the host in our DFT code (12 atoms): 27 s on 16 vCPUs (AMD EPYC).", "G₀W₀ of a doped supercell in our DFT code (96 atoms): 95 s on 16 vCPUs (AMD EPYC)."]}